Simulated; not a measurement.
{"formula": "K2Sn2Se5", "space_group": "C2/c", "property": "phonon spectrum", "method": {"name": "harmonic phonons by finite displacements in r²SCAN+rVV10", "program": "The DFT code for the forces and phonopy 4.13 for the interpolation, with our own scripts for the force constants and sums", "known_error": "In our tests of r²SCAN on insulators without moments, the highest optical frequency at Γ, without any longitudinal shift, was typically 1.3% from the measured one (91 crystals) and the entropy at 298 K 1.2% (62), with nine in ten within about 6 and 4%, but one soft polar mode was 30% too low."}, "notes": ["The force constants are from frozen waves at 6 distinct wavevectors, on a superlattice that is at least 14 Å across.", "The LO–TO splitting is from Born charges and ε∞ found by perturbation theory with r²SCAN.", "The optical frequencies at Γ are without the shift of the longitudinal modes.", "The sums over the modes are given whether or not the crystal survives to each temperature, and leave out anharmonicity and thermal expansion.", "An instability between the calculated wavevectors could be missed, as could a weak one to a uniform strain.", "The Debye temperature is that of a Debye spectrum with the same mean frequency, and can lie far from the usual one, which rests on the sound waves.", "The dispersion's lines are in the reciprocal axes of the conventional cell, and run from Γ up to the wave that doubles the primitive cell. A point with * is interpolated, which is least sure for the lowest branches, and can make a real mode imaginary. At ζ = 0 the longitudinal modes have their shift for that direction.", "Wavevectors q are in the reciprocal axes of the conventional cell.", "The values leave out spin–orbit coupling.", "The remaining notes are on the crystal's structure and ground state.", "The gap in r²SCAN+rVV10 is typically 20 to 30% too narrow, by our tests."], "values": {"has_imaginary_modes": false, "highest_frequency_cm-1": 254, "optical_frequencies_at_gamma_cm-1": [40, 41, 41, 51, 51, 56, 63, 65, 66, 71, 75, 75, 78, 79, 84, 88, 91, 94, 94, 96, 96, 105, 107, 109, 112, 117, 122, 125, 129, 130, 135, 140, 140, 141, 142, 173, 173, 175, 178, 181, 182, 190, 192, 215, 221, 225, 226, 237, 237, 238, 247], "highest_longitudinal_frequency_at_gamma_cm-1": 254, "frequencies_at_zone_boundary_cm-1": {"q = (1/2, 1/2, 0)": [24, 30, 42, 43, 45, 47, 48, 52, 54, 61, 62, 63, 70, 74, 76, 76, 76, 82, 82, 90, 92, 97, 98, 100, 102, 109, 112, 113, 115, 123, 131, 132, 135, 135, 142, 143, 147, 153, 173, 174, 176, 181, 182, 188, 188, 190, 218, 222, 224, 227, 236, 239, 240, 250], "q = (0, 0, 1/2)": [24, 24, 27, 27, 46, 46, 51, 51, 55, 55, 65, 65, 75, 75, 76, 76, 80, 80, 88, 88, 92, 92, 100, 100, 105, 105, 108, 108, 123, 123, 128, 128, 132, 132, 140, 140, 145, 145, 172, 172, 175, 175, 184, 184, 191, 191, 223, 223, 230, 230, 238, 238, 244, 244], "q = (1/2, 1/2, 1/2)": [31, 33, 33, 37, 46, 47, 53, 56, 58, 60, 60, 65, 71, 71, 77, 79, 81, 82, 86, 86, 88, 93, 96, 102, 102, 108, 110, 113, 115, 125, 132, 132, 138, 138, 140, 142, 145, 147, 172, 174, 176, 180, 183, 188, 189, 191, 218, 223, 224, 228, 236, 239, 239, 250], "q = (1, 0, 0)": [32, 36, 38, 43, 46, 48, 55, 56, 57, 61, 63, 66, 68, 72, 73, 77, 77, 78, 83, 88, 91, 94, 97, 103, 104, 106, 111, 116, 120, 126, 127, 137, 137, 137, 139, 147, 150, 151, 174, 176, 178, 181, 185, 187, 188, 189, 218, 219, 225, 230, 235, 237, 240, 249], "q = (1, 0, 1/2)": [39, 39, 43, 43, 50, 50, 55, 55, 57, 57, 61, 61, 70, 70, 73, 73, 78, 78, 90, 90, 95, 95, 97, 97, 99, 99, 117, 117, 121, 121, 134, 134, 140, 140, 144, 144, 146, 146, 174, 174, 179, 179, 184, 184, 189, 189, 220, 220, 228, 228, 236, 236, 244, 244]}, "dispersion_cm-1": {"(ζ, 0, 0)": {"ζ = 0": [0, 0, 0, 40, 41, 42, 51, 51, 56, 63, 65, 66, 71, 75, 75, 78, 79, 84, 88, 91, 94, 94, 96, 103, 105, 107, 109, 114, 117, 125, 129, 130, 134, 135, 140, 141, 142, 144, 173, 175, 178, 180, 181, 189, 190, 192, 218, 221, 225, 226, 237, 237, 247, 251], "ζ = 1/2*": [22, 22, 38, 42, 48, 49, 53, 53, 56, 56, 60, 64, 68, 69, 74, 77, 78, 83, 84, 89, 92, 95, 100, 101, 105, 110, 113, 115, 121, 125, 125, 134, 136, 138, 141, 142, 143, 150, 172, 178, 179, 181, 181, 186, 189, 191, 217, 223, 224, 225, 237, 238, 243, 250], "ζ = 1": [32, 36, 38, 43, 46, 48, 55, 56, 57, 61, 63, 66, 68, 72, 73, 77, 77, 78, 83, 88, 91, 94, 97, 103, 104, 106, 111, 116, 120, 126, 127, 137, 137, 137, 139, 147, 150, 151, 174, 176, 178, 181, 185, 187, 188, 189, 218, 219, 225, 230, 235, 237, 240, 249]}, "(0, ζ, 0)": {"ζ = 0": [0, 0, 0, 41, 41, 42, 51, 51, 56, 63, 65, 66, 71, 75, 76, 78, 79, 84, 88, 93, 94, 94, 96, 96, 105, 107, 109, 111, 117, 122, 125, 129, 135, 138, 140, 141, 142, 149, 173, 173, 178, 181, 182, 190, 192, 201, 215, 221, 226, 227, 237, 237, 238, 250], "ζ = 1/2*": [26, 32, 33, 42, 47, 50, 51, 55, 56, 58, 61, 64, 69, 71, 72, 77, 78, 79, 84, 85, 95, 98, 98, 100, 103, 107, 111, 116, 121, 125, 126, 131, 135, 138, 141, 144, 144, 150, 174, 175, 178, 180, 183, 188, 190, 193, 215, 222, 224, 228, 235, 239, 240, 248], "ζ = 1": [32, 36, 38, 43, 46, 48, 55, 56, 57, 61, 63, 66, 68, 72, 73, 77, 77, 78, 83, 88, 91, 94, 97, 103, 104, 106, 111, 116, 120, 126, 127, 137, 137, 137, 139, 147, 150, 151, 174, 176, 178, 181, 185, 187, 188, 189, 218, 219, 225, 230, 235, 237, 240, 249]}, "(0, 0, ζ)": {"ζ = 0": [0, 0, 0, 40, 41, 41, 51, 51, 57, 63, 65, 66, 71, 75, 75, 78, 79, 84, 88, 91, 94, 94, 96, 99, 105, 107, 109, 112, 117, 125, 125, 129, 130, 135, 140, 141, 142, 146, 173, 174, 175, 178, 181, 182, 190, 192, 221, 225, 226, 231, 237, 237, 242, 247], "ζ = 1/4*": [13, 14, 25, 36, 36, 45, 52, 52, 57, 62, 64, 65, 72, 75, 75, 78, 79, 83, 88, 88, 92, 95, 99, 99, 105, 105, 109, 111, 120, 125, 126, 129, 131, 134, 140, 141, 143, 146, 172, 173, 175, 176, 182, 184, 190, 192, 222, 224, 228, 231, 237, 238, 243, 246], "ζ = 1/2": [24, 24, 27, 27, 46, 46, 51, 51, 55, 55, 65, 65, 75, 75, 76, 76, 80, 80, 88, 88, 92, 92, 100, 100, 105, 105, 108, 108, 123, 123, 128, 128, 132, 132, 140, 140, 145, 145, 172, 172, 175, 175, 184, 184, 191, 191, 223, 223, 230, 230, 238, 238, 244, 244]}}, "density_of_states": {"bin_width_cm-1": 20, "percent_of_modes": [1, 5, 12, 13, 11, 10, 11, 7, 6, 9, 1, 10, 3]}, "mean_frequency_cm-1": 124, "mean_frequency_by_element_cm-1": {"K": 101, "Sn": 136, "Se": 128}, "debye_temperature_of_the_mean_frequency_K": 237, "widest_gap_cm-1": 18, "branch_groups": [{"branches": 38, "range_cm-1": [0, 153], "kinetic_energy_percent": {"Se": 51, "K": 31, "Sn": 19}}, {"branches": 8, "range_cm-1": [171, 201], "kinetic_energy_percent": {"Se": 82, "Sn": 16}}, {"branches": 8, "range_cm-1": [215, 254], "kinetic_energy_percent": {"Se": 53, "Sn": 47}}], "zero_point_energy_meV_per_atom": 23.0, "vibrational_free_energy_meV_per_atom": {"50 K": 22, "100 K": 15, "200 K": -12, "298 K": -50, "600 K": -212, "1000 K": -485}, "vibrational_entropy_J_per_K_mol_atoms": {"50 K": 7.4, "100 K": 17.9, "200 K": 32.7, "298 K": 42.1, "600 K": 59.2, "1000 K": 71.9}, "isochoric_heat_capacity_J_per_K_mol_atoms": {"50 K": 11.3, "100 K": 18.9, "200 K": 23.0, "298 K": 24.0, "600 K": 24.7, "1000 K": 24.9}, "isochoric_specific_heat_at_298_K_J_per_g_K": 0.305, "mean_on_site_force_constant_N_per_m": {"K": 26, "Sn": 171, "Se": 95}, "rms_displacement_along_one_axis_at_298_K_Å": {"K": 0.173, "Sn": 0.122, "Se": 0.138}, "rms_displacement_along_one_axis_at_0_K_Å": {"K": 0.07, "Sn": 0.041, "Se": 0.049}, "rms_displacement_by_axis_at_298_K_Å": {"K": {"a": 0.193, "b": 0.172, "c": 0.151}, "Sn": {"a": 0.118, "b": 0.135, "c": 0.112}, "Se": {"a": 0.148, "b": 0.133, "c": 0.128}}}, "structure": {"cell": {"a": 11.564, "b": 8.068, "c": 12.033, "beta": 108.19}, "sites": [["K", "8f", 0.2331, 0.1656, 0.3193], ["Sn", "8f", 0.0946, 0.3453, 0.941], ["Se", "4e", 0, 0.8282, 0.25], ["Se", "8f", 0.0205, 0.3622, 0.1219], ["Se", "8f", 0.1948, 0.042, 0.0394]], "relaxed_in": "r²SCAN+rVV10", "starting_structure": "a calculated one from the Materials Project"}, "ground_state": {"method": "r²SCAN+rVV10", "program": "dft", "energy_above_hull_meV_per_atom": 0, "magnetic_order": "none"}, "notes_on_the_results": {"notes": ["The zone's boundary is listed only where a wave doubles the cell. The softest mode there has 57% of its kinetic energy on Se and 36% on Sn. Se moves furthest."]}, "run_times": {"this_property": ["r²SCAN+rVV10 single point, 125 runs: from 15 s (18 atoms, 64 k-points) to 73 s (36 atoms, 32 k-points) on 16 vCPUs, summing to 91 min.", "r²SCAN DFPT permittivity and Born charges with their ground state (18 atoms, 48 k-points, further k-points of its own for the field's response): 87 s on 16 vCPUs (AMD EPYC).", "phonopy, phonon spectrum and thermal properties from given force constants (18 atoms): 4 s on 4 vCPUs (AMD EPYC).", "phonopy, phonon density of states from given force constants (18 atoms): 3 s on 4 vCPUs (AMD EPYC).", "phonopy, phonon dispersion from given force constants (18 atoms): 2 s on 4 vCPUs (AMD EPYC).", "Together these used 25 vCPU-hours."]}}